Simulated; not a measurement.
{"material": "amorphous SiO₂/largely crystalline HfO₂ with an oxide layer of 50% Ce and 50% Mg", "family": "dipole layers between amorphous silica and largely crystalline hafnia", "design": {"dopant": "Ce", "codopant": "Mg", "share": 50}, "added_cations_1e14_per_cm2": {"Ce": 3.63, "Mg": 3.63}, "method": "Learned potentials made this structure. NEP89 quenched the two films, and PET-MAD relaxed them, and then, with every mass set to 25 u, melted the middle of the stack at 5000 K, held it at 3200 K for 4.5 ps, cooled it to 1400 K in 9 ps and then to 100 K, and relaxed it. r²SCAN at 500 eV (PAW, Γ point, dipole correction) then relaxed it for up to 12 steps, towards 0.12 eV/Å. Atoms tagged 0 stayed where the potentials put them, and those tagged 2 moved as one body. The undoped stacks' and crystalline oxides' values were calculated beforehand in the DFT code, with the same PAW files. A threshold shift is the vacuum step of a blank, which is the same stack with a layer of HfO₂, less this stack's.", "check_against_measurements": "This method missed its check: for six elements, differences between mean shifts were 0.32 V off, where 0.25 was allowed and predicting no change gives 0.44. That supports a large change's direction, and not its size. The other quantities are unchecked. No measured shift was compared for Ce.", "limits": "There is no silicon channel, gate metal or fixed charge, and the layer was put at the interface by hand. The potentials have no explicit long-range electrostatics. PET-MAD's energies favour large dipoles more than r²SCAN's do, so it probably exaggerates differences between layers. The slab's free faces can set its gap. The melt's height is fixed by an assumed volume for each oxide, which the added thickness mostly repeats.", "note": "This is one small glass. Its step scatters from glass to glass by 0.6 to 1.2 V, depending on the layer, so only the mean of many is a prediction. A state's shares are as the DFT code divides it among the atoms, and another division would give other shares.", "zero_of_the_shifts": "The blank only adds HfO₂ to HfO₂, which should shift nothing, yet its vacuum step lies 0.26 ± 0.05 V from that of the stack with no layer, for an unknown cause. So the zero of these shifts is unsure by about that much, and those from the blank were mostly more negative than the measured ones.", "threshold_shift_of_all_cells_V": {"mean": -0.422, "standard_error": 0.064, "cells": 125, "mean_from_the_stack_with_no_layer": -0.147}, "r2SCAN": {"vacuum_step_hafnia_less_silica_eV": -0.85, "slab_gap_eV": 1.2, "highest_filled_state_shares": {"Si": 0.0, "O": 0.95, "Hf": 0.05, "Ce": 0.0, "Mg": 0.0}, "lowest_empty_state_shares": {"Si": 0.0, "O": 0.04, "Hf": 0.0, "Ce": 0.96, "Mg": 0.0}, "threshold_shift_V": -0.928, "largest_force_left_eV_per_angstrom": 0.088, "dopants": {"Ce": {"effective_coordination_number": 4.84, "oxygen_bond_angstrom": 2.222, "share_of_its_oxygens_on_Si": 0.32, "share_of_its_oxygens_on_Hf": 0.68}, "Mg": {"effective_coordination_number": 4.56, "oxygen_bond_angstrom": 2.002, "share_of_its_oxygens_on_Si": 0.38, "share_of_its_oxygens_on_Hf": 0.69}}, "Si_O_Si_bridges": 41, "oxygens_on_one_Si": 14, "O_O_bonds": 0}, "structure_from_the_learned_potentials": {"cell_angstrom": [10.5, 10.5, 29.0], "elements": "Si O O Si O O O O O O O O O O Si O O O O Si O Si O Si O O O Si O O Si O Si Si O O O O O Si O O Si Si Si Si Si O O O O O O Si Si O O O Si Si Si Si O O O O O O Si Si O O O O O Hf O O Hf Hf O O O Hf Hf O Hf O Hf O O Hf O O O O O O O O O O Hf Hf O Hf O Hf Hf Hf O O Hf O O O O O O O O Hf O O O O O O Hf O O Hf O Hf Hf O Hf O Hf Hf Hf O O O O O Ce O O Ce Mg O O Ce O Mg O O O O Mg Ce Mg O", "tags": "01100000110010110111111101010010011001101110101111100110110000110000011012222112121222122211122222122121112111112111221112112121122211112221212211111111111111111111", "positions_angstrom": [[5.218, 5.362, 8.147], [2.25, 7.289, 11.179], [1.462, 6.382, 14.589], [4.324, 3.213, 6.258], [1.137, 1.319, 6.074], [6.629, 0.207, 6.276], [0.399, 10.289, 8.228], [4.559, 6.758, 7.588], [2.201, 5.233, 9.662], [2.156, 9.353, 12.784], [2.836, 3.386, 5.616], [2.194, 7.564, 6.804], [1.011, 9.142, 10.206], [7.838, 1.337, 8.393], [1.962, 3.636, 9.367], [0.346, 3.547, 9.738], [4.456, 1.588, 6.386], [9.123, 8.781, 10.073], [5.362, 9.314, 13.057], [8.734, 1.308, 12.454], [5.193, 5.164, 9.725], [4.516, 9.68, 9.613], [3.463, 10.025, 10.826], [4.795, 3.693, 10.385], [0.028, 6.51, 5.655], [9.234, 10.309, 12.246], [10.154, 7.907, 7.809], [1.313, 5.995, 10.825], [5.563, 3.87, 5.382], [4.366, 4.037, 7.68], [0.997, 5.022, 13.809], [4.326, 9.26, 6.435], [7.028, 4.199, 6.084], [9.731, 4.68, 9.255], [2.59, 1.072, 15.046], [3.38, 8.829, 8.8], [7.637, 2.713, 6.292], [5.657, 8.821, 10.395], [3.736, 0.374, 17.518], [1.472, 2.885, 6.352], [7.069, 4.815, 12.799], [10.285, 5.992, 10.135], [5.973, 8.305, 11.949], [0.607, 7.782, 6.485], [5.51, 5.282, 12.781], [0.201, 0.11, 6.606], [9.089, 8.772, 11.74], [4.733, 4.118, 11.935], [1.143, 5.146, 12.204], [7.502, 1.413, 13.513], [7.588, 8.262, 12.104], [1.792, 2.91, 7.944], [9.182, 0.542, 6.295], [3.846, 1.233, 16.11], [7.611, 2.417, 9.659], [9.522, 5.233, 7.705], [6.006, 2.676, 9.942], [3.323, 3.014, 10.048], [10.381, 8.952, 9.041], [7.81, 1.194, 6.792], [5.103, 0.162, 6.828], [3.623, 8.076, 7.374], [8.32, 3.888, 9.479], [8.275, 1.809, 10.986], [5.194, 0.178, 8.436], [0.514, 9.245, 5.771], [6.644, 5.122, 7.379], [0.252, 3.848, 5.879], [9.777, 5.136, 6.118], [2.236, 8.952, 11.207], [4.917, 5.104, 14.289], [8.309, 4.967, 5.396], [9.293, 9.921, 17.729], [5.36, 8.438, 21.794], [5.361, 5.719, 21.609], [1.863, 6.974, 23.191], [1.862, 5.72, 21.609], [3.519, 4.584, 20.016], [8.815, 5.876, 19.42], [5.358, 1.718, 23.182], [7.083, 9.765, 20.012], [3.608, 0.425, 23.547], [8.929, 7.198, 17.778], [7.109, 9.556, 22.08], [0.11, 4.311, 22.097], [1.857, 3.193, 21.8], [0.781, 1.844, 14.702], [7.106, 2.866, 23.617], [8.856, 1.718, 23.185], [8.859, 3.197, 21.804], [9.862, 2.252, 13.198], [1.954, 0.271, 19.445], [5.291, 8.94, 17.844], [7.108, 8.12, 23.613], [1.853, 0.47, 21.596], [8.863, 5.724, 21.615], [8.856, 0.471, 21.596], [1.861, 8.44, 21.793], [6.905, 6.831, 19.074], [0.107, 2.865, 23.618], [5.358, 0.467, 21.595], [0.068, 7.056, 19.739], [3.609, 4.308, 22.089], [0.074, 8.389, 18.211], [1.797, 2.125, 18.934], [5.18, 5.901, 19.516], [3.611, 8.122, 23.612], [1.868, 5.886, 19.38], [5.389, 0.112, 19.145], [0.229, 3.241, 18.214], [7.23, 4.46, 19.922], [4.424, 6.896, 16.43], [5.36, 6.972, 23.192], [3.598, 7.077, 19.183], [0.155, 10.388, 14.704], [0.101, 9.882, 19.914], [7.106, 0.424, 23.552], [3.613, 5.677, 23.564], [5.167, 4.693, 17.916], [2.727, 8.794, 15.372], [1.959, 4.506, 17.831], [3.61, 9.557, 22.076], [9.382, 4.773, 17.678], [1.653, 9.592, 17.881], [7.11, 5.677, 23.57], [0.043, 2.424, 16.369], [8.86, 8.443, 21.802], [10.22, 8.075, 15.866], [8.678, 0.354, 19.354], [5.36, 3.192, 21.798], [0.118, 5.678, 23.572], [1.856, 1.718, 23.184], [9.158, 2.239, 19.008], [3.315, 8.453, 17.283], [0.975, 8.502, 14.269], [0.138, 4.517, 19.924], [0.111, 9.558, 22.078], [0.105, 0.424, 23.553], [8.862, 6.975, 23.198], [9.68, 6.112, 16.101], [7.109, 4.311, 22.094], [3.626, 9.849, 19.971], [3.607, 2.866, 23.613], [0.114, 8.121, 23.611], [4.968, 0.55, 15.183], [7.375, 9.17, 15.534], [7.918, 3.721, 14.337], [10.19, 8.01, 12.67], [5.056, 2.102, 19.164], [6.714, 7.658, 16.823], [3.69, 9.932, 14.006], [9.971, 4.85, 14.432], [7.049, 0.902, 18.145], [6.799, 3.044, 18.184], [3.94, 2.804, 16.54], [9.176, 9.804, 15.824], [7.84, 6.033, 15.584], [7.235, 3.085, 16.076], [1.828, 3.756, 14.389], [1.59, 7.086, 17.629], [6.5, 10.406, 14.279], [3.581, 5.003, 15.919], [3.512, 3.2, 18.554], [5.389, 6.795, 12.202]]}, "structure_after_r2SCAN": {"cell_angstrom": [10.5, 10.5, 29.0], "elements": "Si O O Si O O O O O O O O O O Si O O O O Si O Si O Si O O O Si O O Si O Si Si O O O O O Si O O Si Si Si Si Si O O O O O O Si Si O O O Si Si Si Si O O O O O O Si Si O O O O O Hf O O Hf Hf O O O Hf Hf O Hf O Hf O O Hf O O O O O O O O O O Hf Hf O Hf O Hf Hf Hf O O Hf O O O O O O O O Hf O O O O O O Hf O O Hf O Hf Hf O Hf O Hf Hf Hf O O O O O Ce O O Ce Mg O O Ce O Mg O O O O Mg Ce Mg O", "tags": "01100000110010110111111101010010011001101110101111100110110000110000011012222112121222122211122222122121112111112111221112112121122211112221212211111111111111111111", "positions_angstrom": [[5.218, 5.362, 8.147], [2.294, 7.268, 11.105], [1.244, 6.288, 14.519], [4.324, 3.213, 6.258], [1.137, 1.319, 6.074], [6.629, 0.207, 6.276], [0.399, 10.289, 8.228], [4.559, 6.758, 7.588], [2.19, 5.245, 9.559], [2.169, 9.339, 12.672], [2.836, 3.386, 5.616], [2.194, 7.564, 6.804], [1.033, 9.106, 10.162], [7.838, 1.337, 8.393], [1.938, 3.641, 9.351], [0.332, 3.555, 9.738], [4.456, 1.588, 6.386], [9.108, 8.87, 10.053], [5.451, 9.278, 12.88], [8.685, 1.27, 12.387], [5.185, 5.141, 9.722], [4.546, 9.662, 9.58], [3.517, 10.027, 10.796], [4.76, 3.662, 10.35], [0.028, 6.51, 5.655], [8.703, 10.149, 12.381], [10.154, 7.907, 7.809], [1.328, 6.004, 10.741], [5.563, 3.87, 5.382], [4.366, 4.037, 7.68], [0.957, 4.912, 13.674], [4.326, 9.26, 6.435], [7.028, 4.199, 6.084], [9.713, 4.682, 9.253], [2.617, 0.966, 14.796], [3.38, 8.829, 8.8], [7.637, 2.713, 6.292], [5.67, 8.723, 10.278], [3.692, 0.26, 17.266], [1.472, 2.885, 6.352], [7.08, 4.822, 12.388], [10.279, 6.01, 10.105], [5.969, 8.181, 11.819], [0.607, 7.782, 6.485], [5.525, 5.24, 12.623], [0.201, 0.11, 6.606], [8.964, 8.684, 11.694], [4.63, 4.083, 11.903], [1.195, 5.12, 12.098], [7.509, 1.622, 13.462], [7.559, 7.902, 11.909], [1.792, 2.91, 7.944], [9.182, 0.542, 6.295], [3.848, 1.118, 15.871], [7.595, 2.413, 9.638], [9.522, 5.233, 7.705], [5.99, 2.659, 9.938], [3.284, 3.001, 10.031], [10.381, 8.952, 9.041], [7.81, 1.194, 6.792], [5.103, 0.162, 6.828], [3.623, 8.076, 7.374], [8.306, 3.885, 9.48], [8.276, 1.719, 10.903], [5.194, 0.178, 8.436], [0.514, 9.245, 5.771], [6.644, 5.122, 7.379], [0.252, 3.848, 5.879], [9.777, 5.136, 6.118], [2.285, 8.928, 11.115], [5.268, 4.949, 14.213], [8.309, 4.967, 5.396], [9.186, 9.822, 17.477], [5.275, 8.341, 21.498], [5.276, 5.622, 21.314], [1.778, 6.876, 22.896], [1.777, 5.623, 21.314], [3.44, 4.5, 19.728], [8.774, 5.762, 19.118], [5.273, 1.621, 22.887], [7.013, 9.646, 19.718], [3.523, 0.328, 23.252], [8.887, 7.096, 17.501], [7.024, 9.459, 21.784], [0.025, 4.214, 21.802], [1.772, 3.096, 21.505], [0.817, 1.758, 14.461], [7.021, 2.768, 23.321], [8.772, 1.621, 22.89], [8.774, 3.099, 21.509], [10.022, 2.021, 12.906], [1.871, 0.176, 19.169], [5.254, 8.839, 17.574], [7.024, 8.023, 23.318], [1.768, 0.372, 21.301], [8.779, 5.627, 21.32], [8.771, 0.374, 21.301], [1.777, 8.343, 21.498], [6.815, 6.697, 18.692], [0.022, 2.768, 23.323], [5.273, 0.37, 21.3], [-0.022, 6.958, 19.486], [3.524, 4.211, 21.794], [-0.003, 8.316, 17.968], [1.721, 2.026, 18.661], [5.095, 5.822, 19.24], [3.526, 8.024, 23.316], [1.772, 5.777, 19.098], [5.314, 0.008, 18.9], [0.154, 3.124, 17.921], [7.143, 4.384, 19.633], [4.396, 6.784, 16.2], [5.275, 6.875, 22.897], [3.519, 6.985, 18.893], [0.185, 10.314, 14.499], [0.021, 9.798, 19.628], [7.021, 0.326, 23.257], [3.528, 5.58, 23.269], [5.028, 4.584, 17.65], [2.763, 8.678, 15.162], [1.926, 4.399, 17.528], [3.526, 9.459, 21.78], [9.394, 4.703, 17.367], [1.59, 9.494, 17.603], [7.026, 5.58, 23.274], [0.009, 2.265, 16.116], [8.776, 8.346, 21.506], [10.191, 8.066, 15.679], [8.6, 0.27, 19.085], [5.275, 3.095, 21.502], [0.033, 5.58, 23.277], [1.771, 1.621, 22.888], [9.082, 2.152, 18.713], [3.275, 8.36, 17.089], [0.983, 8.469, 14.119], [0.07, 4.416, 19.624], [0.026, 9.461, 21.782], [0.02, 0.326, 23.257], [8.778, 6.878, 22.902], [9.78, 6.073, 15.838], [7.024, 4.213, 21.799], [3.536, 9.722, 19.665], [3.522, 2.769, 23.318], [0.03, 8.024, 23.316], [5.008, 0.482, 14.971], [7.374, 9.158, 15.278], [7.722, 3.902, 14.16], [10.172, 8.022, 12.544], [4.95, 1.993, 18.927], [6.736, 7.622, 16.535], [3.747, 9.851, 13.808], [9.933, 4.641, 14.23], [6.957, 0.815, 17.892], [6.688, 2.936, 17.953], [3.939, 2.685, 16.309], [9.167, 9.788, 15.575], [7.917, 6.049, 15.253], [7.113, 3.157, 15.91], [1.875, 3.7, 14.233], [1.484, 6.97, 17.375], [6.563, 10.449, 14.03], [3.664, 4.858, 15.767], [3.415, 3.086, 18.318], [5.22, 6.759, 12.15]]}, "run_times": ["melt and quench of 2 cells with the learned potential PET-MAD, 64 runs (164 atoms): 2,116 to 5,305 s each on 4 vCPUs (AMD EPYC, Intel Xeon).", "r²SCAN relaxation, 128 runs (164 atoms): 418 to 20,547 s each on 16 vCPUs (AMD EPYC, Intel Xeon).", "HSE06 single point, 4 runs (164 atoms): 503 to 865 s each on 16 vCPUs (AMD EPYC, Intel Xeon)."]}